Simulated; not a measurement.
{"formula": "Ba3NdRu2O9", "space_group": "P6_3/mmc", "property": "electric field gradients and quadrupole couplings", "method": {"name": "r²SCAN", "program": "our DFT code", "known_error": "In our tests on 74 crystals, none a known magnet or with a U, 83 quadrupole couplings lay typically 10% from the measured ones, but small ones can be far off, and in four salts with nearly degenerate d orbitals Fe's Mössbauer splittings were mostly 1.6 to 3 times too large."}, "notes": ["The gradients are for atoms at rest. Vzz is the tensor's principal value of largest size. A coupling is the size of eQVzz/h, for the isotope's tabulated quadrupole moment Q (Stone, IAEA, INDC(NDS)-0833, 2021). A site's number counts its element's sites in the structure's order.", "The gradients are those of the magnetic state, whose order, uneven filling of the orbitals or slight distortion can give a site a gradient or an asymmetry that the structure's symmetry forbids. Where it makes a site's atoms differ, the largest is given. An NQR line leaves out the hyperfine field of that order, which would split it.", "Any hyperfine field from the 4f moments of Nd is left out.", "The remaining notes are on the crystal's structure and ground state.", "Nd is calculated as trivalent, with its 4f electrons held in the core, so their moment and levels are left out. Its PAW file is pslibrary's, regenerated with an added f projector that was set by agreement with VASP.", "r²SCAN can choose the wrong magnetic order, or give one to a crystal that really has none."], "caution": "The crystal's structure or ground state is in some doubt; see the notes after the results.", "values": {"sites": {"Ba1": {"Vzz_1e21_V_per_m2": 1.75, "asymmetry": 0.03, "isotope": "137Ba", "quadrupole_coupling_size_MHz": 9.99, "highest_NQR_line_MHz": 5.0}, "Ba2": {"Vzz_1e21_V_per_m2": 2.69, "asymmetry": 0.01, "isotope": "137Ba", "quadrupole_coupling_size_MHz": 15.3, "highest_NQR_line_MHz": 7.66}, "Nd": {"Vzz_1e21_V_per_m2": null}, "Ru": {"Vzz_1e21_V_per_m2": -9.94, "asymmetry": 0.08, "isotope": "101Ru", "quadrupole_coupling_size_MHz": 111, "highest_NQR_line_MHz": 33.1}, "O1": {"Vzz_1e21_V_per_m2": -5.08, "asymmetry": 0.12, "Vzz_axis": "at right angles to c", "isotope": "17O", "quadrupole_coupling_size_MHz": 3.14, "highest_NQR_line_MHz": 0.941}, "O2": {"Vzz_1e21_V_per_m2": 5.3, "asymmetry": 0.41, "Vzz_axis": "towards a neighbouring Ru", "isotope": "17O", "quadrupole_coupling_size_MHz": 3.28, "highest_NQR_line_MHz": 0.954}}}, "structure": {"cell": {"a": 5.954, "c": 14.896}, "sites": [["Ba", "2b", 0, 0, 0.25], ["Ba", "4f", "1/3", "2/3", 0.1075], ["Nd", "2a", 0, 0, 0], ["Ru", "4f", "1/3", "2/3", 0.6642], ["O", "6h", 0.5106, 0.0212, 0.25], ["O", "12k", 0.1775, 0.355, 0.594]], "relaxed_in": "r²SCAN", "starting_structure": "a measured one from the Crystallography Open Database"}, "ground_state": {"method": "r²SCAN", "program": "our DFT code", "energy_above_hull_meV_per_atom": 0, "magnetic_order_without_4f_moments": "antiferromagnetic"}, "notes_on_the_results": {"notes": ["In 10²¹ V/m², Vzz comes out as −5.09 (asymmetry 0.01) at Nd. That isn't given as a value, since the 4f electrons are frozen as a round shell, which leaves out their own gradient.", "By Löwdin's projections, O1's p orbital along the axis of Vzz holds 1.73 electrons, and the two across it 1.61 each on average; O2's p orbital along the axis of Vzz holds 1.53 electrons, and the two across it 1.70 each on average. These counts move charge from anions to cations, so they compare only between sites with like neighbours, and to about 0.03 electron. In our tests an imbalance of under 0.2 electron followed the gradient poorly.", "The remaining notes are on the crystal's structure and ground state.", "Without a U, the gap in r²SCAN of a compound with moments on an open d shell can be several times too narrow.", "The ground state leaves out spin–orbit coupling, which is strong on Ru, and can change or remove the moments, and with them the order and any gap."]}, "run_times": {"this_property": ["Our DFT code, r²SCAN single point with electric field gradients (60 atoms, 72 k-points, spin-polarised): 2.6 min on 16 vCPUs (AMD EPYC).", "Our DFT code, r²SCAN single point (60 atoms, 72 k-points, spin-polarised): 3.5 min on 16 vCPUs (AMD EPYC).", "Together these used 98 vCPU-minutes."]}}